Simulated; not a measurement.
{"formula": "LiCoO2", "space_group": "R-3m", "property": "a U for most anions' p and metals' d shells, and the gap", "method": {"name": "ACBN0, starting from the crystal as relaxed in r²SCAN+U (U = 2.3 eV on Co)", "program": "Octopus 16.4; Quantum ESPRESSO 7.5", "run_in": "PBEsol+U by ACBN0", "as_run": ["Octopus calculated a U, less its J, for each shell below, from its own orbitals and occupations by ACBN0, self-consistently in PBEsol, without spin or spin–orbit coupling and with no atom moved."], "by_quantity": ["band gap: PBEsol with ACBN0's U's"], "in_general": "ACBN0 gives most anions' p shells and most metals' filled or filling d shells a U, from their Hartree–Fock energy, self-consistently in PBEsol without spin–orbit coupling. Its orbitals aren't orthogonalised, which can change gaps by 1 eV. A magnet starts from its ground state's order, and its orbitals' states aren't searched. On 67 crystals, four magnetic, our tests missed measured gaps by 0.5 eV on average, and by up to 2.4. Octopus calculates the U's and the bands, and Quantum ESPRESSO checks the gap with the same U's. Our own scripts read the gaps from them."}, "notes": ["Octopus calculated a U, less its J, for each shell below, from its own orbitals and occupations by ACBN0, self-consistently in PBEsol, without spin or spin–orbit coupling and with no atom moved.", "Hubbard U: Co 3d 4.53 and O 2p 6.35 eV. No other shell gets one. A state counts towards a U by its share on that shell, so the U is smaller, often by half, where the shell's band mixes with another.", "The band edges were sought on the k-mesh, and at the ground state's own edges and nearest valleys."], "structure": {"cell": {"a": 2.807, "c": 14.002}, "sites": [["Li", "3a", 0, 0, 0], ["Co", "3b", 0, 0, 0.5], ["O", "6c", 0, 0, 0.2398]], "relaxed_in": "r²SCAN+U (U = 2.3 eV on Co)", "starting_structure": "a measured one from the Crystallography Open Database"}, "values": {"band_gap_by_ACBN0_in_eV": 2.49, "mean_U_of_the_most_electronegative_anion's_p_shell_by_ACBN0_in_eV": 6.4}, "notes_on_the_results": {"notes": ["Band gap: those U's give 2.49 eV (Quantum ESPRESSO, which checks it, gives 2.44 eV). It is indirect, and the least direct one is 2.56 eV. In plain PBEsol, on the same structure, the gap is 0.90 eV."]}, "run_times": {"this_calculation": ["Octopus, PBEsol ACBN0 self-consistent DFT+U ground state with a second run without U (4 atoms, 144 k-points, 18×30×18 real-space grid): 2.2 min on 16 vCPUs (Intel Xeon)."]}}